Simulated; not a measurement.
{"subject": "Segregation of Sn in place of Al to the Σ3 (111)[1-10] symmetric tilt boundary of RhAl (CsCl type)", "series": ["Guests in place of Al at the Σ3 (111)[1-10] symmetric tilt boundary of RhAl (CsCl type), in which the guest changes", "Sn in place of Al at the grain boundaries of RhAl (CsCl type), in which the boundary changes"], "method": "Plane-wave PAW r²SCAN, at a cutoff of 450 eV, with no spin–orbit coupling, zero-point energy or entropy. The periodic cell has 112 sites and one guest for every 0.61 nm² of the boundary, 8.4 Å from its images. Its size is fixed, and its second boundary, whose atoms are held, is 12.4 Å away. The learned potential PET-MAD proposed forms at the boundary from 20 starts. r²SCAN relaxed 2 of those forms, mostly the likeliest to be lowest. The perfect crystal, in a cell of 128 sites, was searched likewise. Throughout, the perfect crystal included, the guest replaces one Al atom. It may prefer another sort of site, which isn't compared here. A guest beside a vacancy wasn't tried, and a large one may lie lower there. Relaxations ran to 0.015 eV/Å, looser than the program's default, on 6 k-points with a Gaussian smearing of 0.25 eV. Each energy is a single point on 39 k-points, at a smearing of 0.15 eV, with a search for lower electronic states, extrapolated to no smearing. In those the program solves a few k-points and interpolates to the rest, which isn't its default, and the search's trials take a coarser mesh. The other cells' meshes are about as dense. The other methods are such single points on r²SCAN's lowest structures, scaled to their own volume of RhAl: PBEsol (360 eV, lengths × 0.9977) and RPBE (360 eV, lengths × 1.0142). Neighbours are an element's atoms up to 1.25 times as far as its nearest. A Bader charge is left out where the program warned that the basins are ill-defined. A segregation energy is a form's energy less that of the guest's lowest form in the perfect crystal, so a negative one means that the boundary binds it. Whether the guest would dissolve or precipitate isn't tested.", "known_errors": "In our tests on 6 cases in conducting compounds, twice the area moved the lowest segregation energy by 0.03 eV on average (3% of the mean size, and at most 0.05 eV), and the change in the work of separation by 0.02 eV on average (2% of the mean size, and at most 0.03 eV). Harder searches on other potentials found a form over 0.05 eV lower, in the bulk or at the boundary, in 1 of 20 random cases, and on the faces in 1 of 20. The wider cells were of NiAl, RuAl and TiN, the searches were in those, ZrN and TaN, and neither had a silicide or an antisite.", "lab_check": "Too few measurements could be compared to pass or fail our segregation energies in conducting compounds. Against the only one, a loosely measured free energy in NiAl, r²SCAN bound the guest too strongly, by 438% of the measured size.", "clean_boundary": {"method": "r²SCAN", "crystal": "CsCl type", "sigma": 3, "disorientation_deg": 60.0, "energy_J_m2": 1.667, "excess_volume_A": 0.4, "work_of_separation_J_m2": 3.26, "roomiest_hole_radius_A": 2.08, "roomiest_hole_radius_in_the_bulk_A": 1.67, "repeat_in_coincidence_cells": 1, "found_by": "A search of 989 trials on interatomic potentials, ranked by the learned PET-MAD, varied the grains' slide, the boundary's number of atoms and its repeat, at the crystal's composition. r²SCAN relaxed the lowest candidates, and this is the lowest of those that ended soundly, or the simplest that ties with it."}, "in_the_perfect_crystal": [{"form": "in place of Al", "r²SCAN": {"site_without_the_guest": {"neighbours": "8 Rh at a mean 2.58 Å and 6 Al at a mean 2.98 Å", "Voronoi_volume_A3": 13.2}, "guest_to_neighbours_A": {"Rh": [2.63, 2.63, 2.63, 2.63, 2.63, 2.63, 2.63, 2.63], "Al": [3.02, 3.02, 3.02, 3.02, 3.02, 3.02]}, "guest_Voronoi_volume_A3": 13.9, "largest_move_of_the_host_A": 0.05, "guest_Bader_charge_e": 0.73}}], "at_the_boundary": [{"form": "in place of Al, 1.2 Å from the plane (the roomiest site)", "such_places_per_nm2": 13.02, "r²SCAN": {"site_without_the_guest": {"neighbours": "4 Al at a mean 2.75 Å and 7 Rh at a mean 2.60 Å", "Voronoi_volume_A3": 13.6}, "guest_to_neighbours_A": {"Al": [2.49, 2.97, 2.97, 2.97], "Rh": [2.61, 2.63, 2.63, 2.63, 2.75, 2.75, 2.75]}, "guest_Voronoi_volume_A3": 15.0, "largest_move_of_the_host_A": 0.17, "segregation_energy_eV": -0.78}}, {"form": "in place of Al, 2.7 Å from the plane (the tightest site)", "such_places_per_nm2": 13.02, "r²SCAN": {"site_without_the_guest": {"neighbours": "8 Rh at a mean 2.61 Å and 6 Al at a mean 2.93 Å", "Voronoi_volume_A3": 13.3}, "guest_to_neighbours_A": {"Rh": [2.59, 2.59, 2.59, 2.66, 2.66, 2.66, 2.72, 2.75], "Al": [2.9, 2.9, 2.9, 3.07, 3.07, 3.07]}, "guest_Voronoi_volume_A3": 14.1, "largest_move_of_the_host_A": 0.09, "segregation_energy_eV": -0.31}}], "lowest_form": {"segregation_energy_eV": {"r²SCAN": -0.78, "PBEsol": -0.71, "RPBE": -0.72}, "agreement": "The methods agree on the sign. In r²SCAN, PBEsol and RPBE the boundary binds the guest. They span 0.07 eV, or 9% of the largest."}, "cohesion": {"method": "The cell is parted at a weak cut, though not the weakest, by 13 Å of vacuum, with a dipole correction, and relaxed. The change in the work of separation is the guest's energy on the faces less that in its lowest form at the boundary (Rice and Wang's measure), so a positive one strengthens it and a negative one embrittles it. This is ideal brittle parting, with no plasticity, and it matters only as far as the guest gathers there. r²SCAN relaxed 2 of the potential's forms on the faces.", "lab_check": "Too few measurements could be compared to pass or fail our changes to cohesion in conducting compounds. r²SCAN had the right sign for 0 of 2 guests that mechanical tests find to strengthen NiAl's boundaries, or for 2 of 2 with the guest left where the cut finds it. No other compound was checked.", "doubts": ["Some of these results are doubtful; see the notes after them."], "with_the_guest_in_its_lowest_form_on_or_just_under_either_face": {"form": "in place of Al, 0.4 Å beyond the outermost plane of a face that ends in Al", "r²SCAN": {"site_without_the_guest": {"neighbours": "4 Rh at a mean 2.57 Å and 3 Al at a mean 2.86 Å"}, "guest_off_that_site_A": 0.37, "guest_to_neighbours_A": {"Rh": [2.73, 2.73, 2.74, 2.89], "Al": [3.07, 3.07, 3.07]}, "largest_move_of_the_host_A": 0.03, "guest_Bader_charge_e": 0.39, "change_in_work_function_eV": -0.07, "segregation_energy_eV": -2.89}, "change_in_work_of_separation_eV_per_guest": {"r²SCAN": -2.1, "PBEsol": -2.0, "RPBE": -2.02}, "at_this_coverage": {"r²SCAN": {"J_m2": -0.55, "percent_of_the_clean_work": -16.8}}, "agreement": "The methods agree on the sign. In r²SCAN, PBEsol and RPBE it lowers the work of this parting, which may not be the easiest. They span 0.10 eV, or 5% of the largest."}, "with_the_guest_left_where_that_cut_finds_it": "the same form", "notes_on_the_results": {"doubts": ["So its faces are metastable, and the value of a guest that disturbs them is unsure by up to about 0.3 eV."]}}, "structure": {"about": "The lowest form at the boundary, relaxed in r²SCAN, in Å, from the guest outwards. The boundary is normal to z.", "cell": [[8.425, 0.0, 0.0], [4.212, 7.296, 0.0], [0.0, 0.0, 24.867]], "atoms": "Sn 0.00 0.00 0.00; Al 0.00 0.00 2.49; Rh 0.00 0.00 -2.61; Rh -2.14 1.23 -0.90; Rh 2.14 1.23 -0.90; Rh 0.00 -2.47 -0.90; Rh -2.16 -1.24 1.15; Rh 2.16 -1.24 1.16; Rh 0.00 2.50 1.15; Al -2.13 -1.23 -1.65; Al 0.00 2.46 -1.65; Al 2.13 -1.23 -1.65; Rh -2.10 1.22 3.08; Rh 0.00 -2.43 3.08; Rh 2.11 1.22 3.08; Al 0.00 -2.43 -3.42; Al -2.11 1.22 -3.42; Al 2.11 1.22 -3.42; Al 4.21 0.00 -0.12; Al 2.11 3.65 -0.12; Al -2.12 -1.22 3.85; Al 0.00 2.45 3.85; Al 2.12 -1.22 3.85; Al 2.11 3.65 2.34; Al 4.21 0.01 2.34; Rh 0.00 0.00 4.86; Rh -2.11 -1.22 -4.28; Rh 2.11 -1.22 -4.28; Rh 0.00 2.44 -4.28; Rh -4.21 -2.43 -0.85; Rh -2.11 -3.64 -2.60; Rh -4.21 0.00 -2.60; Rh 4.21 2.44 1.13; Al 4.21 2.43 -1.64; Al 0.00 0.00 -5.13; Rh -4.21 -2.43 3.06; Al -4.21 -2.43 -3.40; Al 0.00 -2.44 5.62; Al -2.11 1.22 5.62; Al 2.11 1.22 5.62; Al 4.21 2.43 3.84; Rh -2.11 -3.65 4.81; Rh -4.21 0.00 4.81; Rh 0.00 -2.43 -5.99; Rh -2.11 1.22 -5.99; Rh 2.11 1.22 -5.99; Rh 4.21 2.43 -4.28; Al -2.11 -3.65 -5.13; Al 2.11 -3.65 -5.13; Al 4.21 0.00 -5.13; Rh -2.11 -1.22 6.49; Rh 2.11 -1.22 6.49; Rh 0.00 2.44 6.49; Al -2.11 -1.21 -6.87; Al 2.11 -1.21 -6.87; Al 0.00 2.44 -6.87; Al 6.32 3.65 -0.12; Al 0.00 0.00 7.36; Al -4.21 -2.43 5.61; Al 6.31 3.65 2.34; Rh 0.00 0.01 -7.66; Rh -4.21 -2.43 -5.99; Rh -6.31 -3.64 -2.60; Rh 4.21 2.43 6.48; Al 4.21 2.44 -6.87; Al -2.11 -3.64 7.34; Al 4.21 0.00 7.34; Rh 0.00 -2.43 8.20; Rh -2.11 1.22 8.20; Rh 2.11 1.22 8.20; Rh -6.32 -3.65 4.81; Rh -2.10 -3.64 -7.66; Rh 2.11 -3.64 -7.66; Rh 4.21 0.01 -7.66; Al 0.00 -2.43 -8.63; Al -2.10 1.22 -8.63; Al 2.11 1.22 -8.63; Al -2.11 -1.21 9.07; Al 2.11 -1.21 9.07; Al 0.00 2.44 9.07; Rh -4.21 -2.43 8.20; Rh -2.10 -1.21 -9.40; Rh 2.11 -1.21 -9.40; Rh 0.00 2.44 -9.40; Rh 0.00 0.01 9.87; Al -4.21 -2.43 -8.63; Al 0.00 0.01 -10.11; Al 4.21 2.44 9.07; Al -6.32 -3.64 7.34; Rh 4.21 2.44 -9.40; Rh -2.10 -3.64 9.87; Rh 2.11 -3.64 9.87; Rh 4.21 0.01 9.87; Al -2.10 -3.64 -10.11; Al 2.11 -3.64 -10.11; Al 4.21 0.01 -10.11; Al 0.00 -2.43 10.84; Al -2.10 1.22 10.84; Al 2.11 1.22 10.84; Rh 0.00 -2.43 -11.33; Rh -2.10 1.22 -11.33; Rh 2.11 1.22 -11.33; Rh -2.10 -1.21 11.60; Rh 2.11 -1.21 11.60; Rh 0.00 2.44 11.60; Al -4.21 -2.43 10.84; Al 0.00 0.01 12.31; Rh -4.21 -2.43 -11.33; Rh 4.21 2.44 11.60; Al -2.10 -3.64 12.31; Al 2.11 -3.64 12.31; Al 4.21 0.01 12.31"}, "run_times": ["relaxations with the learned potential PET-MAD, which propose the guest's sites, 3 runs (112 to 128 atoms): 56 to 95 s each on 16 vCPUs (AMD EPYC).", "r²SCAN relaxation, 10 runs (112 to 128 atoms): 104 to 654 s each on 8 vCPUs (AMD EPYC, AMD EPYC 9755, Intel Xeon).", "r²SCAN single point, with a search for lower electronic states, in the DFT code (128 atoms): 32 s on one H100.", "r²SCAN single point, with a search for lower electronic states, in the DFT code, 2 runs (112 to 128 atoms): 461 to 752 s each on 16 vCPUs (AMD EPYC, Intel Xeon).", "PBEsol stresses of the perfect crystal, for its lattice, in the DFT code (2 atoms): 10 s on 16 vCPUs (AMD EPYC).", "PBEsol single point, with a search for lower electronic states, in the DFT code (128 atoms): 78 s on 16 vCPUs (Intel Xeon).", "PBEsol single point, with a search for lower electronic states, in the DFT code (128 atoms): 21 s on one H100.", "RPBE stresses of the perfect crystal, for its lattice, in the DFT code (2 atoms): 8 s on 16 vCPUs (AMD EPYC).", "RPBE single point, with a search for lower electronic states, in the DFT code (128 atoms): 96 s on 16 vCPUs (Intel Xeon).", "RPBE single point, with a search for lower electronic states, in the DFT code (128 atoms): 17 s on one H200.", "r²SCAN single point, with a search for lower electronic states, in the DFT code, 3 runs (112 atoms): 570 to 1,314 s each on 8 vCPUs (Intel Xeon).", "PBEsol single point, with a search for lower electronic states, in the DFT code, 4 runs (112 atoms): 294 to 605 s each on 8 vCPUs (AMD EPYC, AMD EPYC 9755, Intel Xeon).", "RPBE single point, with a search for lower electronic states, in the DFT code, 4 runs (112 atoms): 303 to 572 s each on 8 vCPUs (AMD EPYC, AMD EPYC 9755, Intel Xeon).", "r²SCAN single point, with a search for lower electronic states, in the DFT code (112 atoms): 47 s on one H200."]}